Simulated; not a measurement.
{"title": "On δ-ZnCl₂(100), one Zn atom takes 1 en", "sort": "ligand addition", "process": "A model of a step in thermal atomic layer etching. Materials and reagents are varied systematically, so this pair needn't be a known or workable etch.", "surface": "δ-ZnCl₂(100). The reacting atom is one of the top Zn atoms, chosen for its low coordination. It starts with 4 Cl as neighbours, of which no Cl is terminal.", "notation": "Each energy is that of its equation's right side less the left, so it's negative where energy is released. What isn't in square brackets is a gas. en is ethylenediamine.", "series": [{"series": "On chlorides, heavier halides and chlorinated surfaces, a metal atom takes 1 en", "what_changes": "the surface", "here": "δ-ZnCl₂(100)"}, {"series": "On δ-ZnCl₂(100), one Zn atom takes 1 of a neutral base", "what_changes": "the ligand", "here": "en"}], "method": {"slab": "The slab was cut from the crystal, at r²SCAN+rVV10's lattice, as a stoichiometric and nonpolar one whose ending the learned potential PET-MAD chose. Both its sides were relaxed in r²SCAN+rVV10 before its lowest atoms were held. For this record DFT relaxed all but the 25 held atoms of the slab's 72 (Zn₂₄Cl₄₈), in a periodic cell of 14.26 by 14.26 Å at 64° (1.82 nm²) that is 30 Å high.", "dft": "Plane-wave PAW DFT in our DFT code, with a cutoff of 570 eV (around which the plane waves fade out), the Γ point alone, Gaussian smearing of 0.02 eV and a dipole correction. Each gas is one molecule in a box, at the same cutoff. Structures were converged on r²SCAN+rVV10's own forces, to 0.03 eV/Å unless a doubt says otherwise, by our optimiser, in which a learned potential only chooses the next point. Each energy is then a single point with a search for lower electronic states, magnetic ones included. The values in HSE06-D3(BJ), rev-vdW-DF2, RPBE and ωB97M-V are such single points on r²SCAN+rVV10's structures, and not those methods' own minima or saddles. RPBE has no dispersion term, so can put a state that dispersion binds, as it does a large adsorbed molecule, far too high.", "search": "Each changed surface was searched with the potential PET-MAD-S 1.6, learned from r²SCAN without spin, with D3(BJ) added, in 144 to 960 relaxations from random starts, short hot dynamics, ligands placed anew and hops of anions. Only forms in which every ligand is whole and bonded to the reacting atom, and no other metal atom has moved by over 1.6 Å, were counted. Those counts include a deeper search, from new starts and with more moves of anions, for the surface without its Zn atom and 2 Cl. The vacancy was also searched without the limit on moves. Molecules' shapes and spins were searched with the learned potential OrbMol-v2. DFT relaxed the lowest one or few of each, and its own lowest is given. A lower form may exist.", "crystal": "The bulk crystal is ZnCl₂ in the space group Pna2_1, relaxed in r²SCAN+rVV10, with a 4×3×4 mesh of k-points."}, "known_errors": ["This sort of step hasn't been checked against measurements on surfaces.", "A search with twice the effort and another seed led DFT to a form of one of the changed surfaces over 0.1 eV lower in 11 of 46 repeated cases (by up to 1.33 eV). Those repeats were made without any deeper search. On halides, slabs with 1.5 to 2.1 times the atoms changed 12 cases' energies by 0.076 eV on average (2.1% of their mean size), and by at most 0.22. VASP, on the same structures and where it found the same total moments, changed 26 cases' energies by 0.035 eV on average (1.3% of their mean size), and by at most 0.18. A finer k-mesh changed 24 cases' energies by 0.007 eV on average (0.2% of their mean size), and by at most 0.08.", "With two or more ligands on the atom, one search alone can miss a far lower form. ", "Molecules and crystals passed our check of the changes between like cases, against measured or tabulated enthalpies, which include the vibrations that these energies lack. r²SCAN+rVV10's mean errors, with their shares of the enthalpies' mean size, were 0.17 eV (5%) for 19 sublimations of halides, 0.10 eV (9%) for 13 gaseous dimers and adducts, 0.31 eV (33%) for 9 gas reactions that each exchange two to four F for Cl (half of it from InF₃ alone) and 0.33 eV (35%) for 4 reactions that form gaseous acetylacetonates. In the first two groups its values mostly lie above the enthalpies. On r²SCAN+rVV10's structures the four shares were 4, 8, 50 and 52% in HSE06-D3(BJ); 11, 10, 39 and 46% in rev-vdW-DF2; 43, 42, 41 and 53% in RPBE; 4, 5, 35 and 24% in ωB97M-V.", "Energies are electronic ones, extrapolated to no smearing, with no zero-point, thermal or entropy terms and no spin–orbit coupling. They hold for this slab and coverage, and the slab's size wasn't varied for this case.", "These are differences between minima. No barrier was calculated, nor any decomposition of the ligands, and each gas is the one written molecule, though some would condense or form larger ones."], "values": [{"quantity": "energy to take up the last ligand", "definition": "[the starting surface] + en → [the surface with 1 en on its Zn atom]", "eV": {"r²SCAN+rVV10": -1.43, "HSE06-D3(BJ)": -1.31, "rev-vdW-DF2": -1.24, "RPBE": -0.4, "ωB97M-V": -1.39}, "agreement": "The 4 methods with dispersion agree on the sign, and span 0.19 eV, or 13% of r²SCAN+rVV10's value. RPBE, without dispersion, has the same sign as r²SCAN+rVV10."}, {"quantity": "energy for the atom to leave with its ligands", "definition": "[the surface with 1 en on its Zn atom] → [the surface without its Zn atom and 2 Cl] + ZnCl₂(en)", "eV": {"r²SCAN+rVV10": 2.21, "HSE06-D3(BJ)": 2.23, "rev-vdW-DF2": 1.92, "RPBE": 0.48, "ωB97M-V": 2.2}, "agreement": "The 4 methods with dispersion agree on the sign, and span 0.31 eV, or 14% of r²SCAN+rVV10's value. RPBE, without dispersion, has the same sign as r²SCAN+rVV10."}, {"quantity": "energy for the atom to leave as its plain halide", "definition": "[the starting surface] → [the surface without its Zn atom and 2 Cl] + ZnCl₂", "eV": {"r²SCAN+rVV10": 2.59, "HSE06-D3(BJ)": 2.62, "rev-vdW-DF2": 2.22, "RPBE": 1.17, "ωB97M-V": 2.52}, "agreement": "The 4 methods with dispersion agree on the sign, and span 0.40 eV, or 15% of r²SCAN+rVV10's value. RPBE, without dispersion, has the same sign as r²SCAN+rVV10."}, {"quantity": "energy of the whole removal from this site", "definition": "[the starting surface] + en → [the surface without its Zn atom and 2 Cl] + ZnCl₂(en)", "eV": {"r²SCAN+rVV10": 0.78, "HSE06-D3(BJ)": 0.92, "rev-vdW-DF2": 0.69, "RPBE": 0.08, "ωB97M-V": 0.8}, "agreement": "The 4 methods with dispersion agree on the sign, and span 0.23 eV, or 29% of r²SCAN+rVV10's value. RPBE, without dispersion, has the same sign as r²SCAN+rVV10."}, {"quantity": "energy of the vacancy's healing", "definition": "[the surface without its Zn atom and 2 Cl] → [the surface without its Zn atom and 2 Cl, with its other metal atoms free to change sites]", "eV": {"r²SCAN+rVV10": -0.78, "HSE06-D3(BJ)": -0.8, "rev-vdW-DF2": -0.72, "RPBE": -0.49, "ωB97M-V": -0.75}, "agreement": "The 4 methods with dispersion agree on the sign, and span 0.08 eV, or 10% of r²SCAN+rVV10's value. RPBE, without dispersion, has the same sign as r²SCAN+rVV10."}, {"quantity": "energy of the whole removal from the bulk crystal", "definition": "[one Zn atom's share of the bulk crystal] + en → ZnCl₂(en)", "eV": {"r²SCAN+rVV10": -0.19, "HSE06-D3(BJ)": -0.08, "rev-vdW-DF2": -0.23, "RPBE": -0.65, "ωB97M-V": -0.16}, "agreement": "The 4 methods with dispersion agree on the sign, and span 0.15 eV, or 79% of r²SCAN+rVV10's value. RPBE, without dispersion, has the same sign as r²SCAN+rVV10."}], "notes": ["The energies of leaving and removal are to the vacancy at the atom's own site. Adding the energy of healing gives them once its neighbours have moved."], "states": {"about": "All of these are r²SCAN+rVV10's, unless a key names another method. An atom's number is its place in the cell, and a bonded neighbour is any atom within about 1.3 times the sum of the covalent radii. A slab's gap and edges are those of the whole thin slab at its k-points, surface states and underside included, so they aren't the material's own. Where a molecule has no bound empty level, its LUMO is a state of its box. The dipole is the whole cell's, and is positive where its positive end is on top. Numbers differ from state to state. Positions are those of the reacting atom, its ligands and their bonded neighbours, or of the atoms around a vacancy, with the vacuum along +z.", "each": [{"state": "the starting surface", "formula": "Zn₂₄Cl₄₈", "bonded_neighbours_Å": {"Zn21": "Cl45 2.27, Cl48 2.27, Cl63 2.29, Cl62 2.31"}, "bonds_that_tie_it_to_the_surface_Å": {"Zn21": [2.27, 2.27, 2.29, 2.31]}, "bader_charges_e": {"Zn21": 1.19}, "gap_eV": {"r²SCAN+rVV10": 3.82, "HSE06-D3(BJ)": 4.74}, "band_edges_from_the_vacuum_eV": {"r²SCAN+rVV10": {"highest_filled": -7.2, "lowest_empty": -3.38}, "HSE06-D3(BJ)": {"highest_filled": -7.83, "lowest_empty": -3.09}}, "dipole_e_Å": 0.49, "positions_Å": "Zn21 11.65 11.70 14.50; Cl45 13.78 12.43 14.23; Cl48 10.77 11.55 12.42; Cl62 10.35 13.33 15.52; Cl63 11.75 9.76 15.71"}, {"state": "the surface with 1 en on its Zn atom", "formula": "Zn₂₄C₂H₈N₂Cl₄₈", "other_starts_relaxed_by_dft_lie_higher_by_eV": [0.08, 0.1, 0.14], "bonded_neighbours_Å": {"Zn21": "N73 2.11, N76 2.14, Cl48 2.39, Cl62 2.53, Cl45 2.54, Cl63 2.60"}, "bonds_that_tie_it_to_the_surface_Å": {"Zn21": [2.39, 2.53, 2.54, 2.6]}, "ligands'_bonds_to_metal_atoms_Å": ["en: N73–Zn21 2.11, N76–Zn21 2.14"], "rise_from_its_starting_place_Å": 0.92, "bader_charges_e": {"Zn21": 1.24, "N73": -1.09, "N76": -1.1, "sum over the ligands": 0.24}, "gap_eV": {"r²SCAN+rVV10": 3.85, "HSE06-D3(BJ)": 4.78}, "band_edges_from_the_vacuum_eV": {"r²SCAN+rVV10": {"highest_filled": -6.25, "lowest_empty": -2.39}, "HSE06-D3(BJ)": {"highest_filled": -6.88, "lowest_empty": -2.11}}, "dipole_e_Å": 1.45, "positions_Å": "Zn21 11.20 11.90 15.43; Cl45 13.54 12.44 14.59; Cl48 10.71 11.90 13.09; Cl62 10.26 14.21 15.81; Cl63 11.73 9.40 15.87; N73 11.95 12.10 17.39; C74 11.00 11.47 18.33; C75 9.57 11.72 17.87; N76 9.41 11.33 16.45; H77 12.87 11.66 17.44; H78 12.08 13.09 17.58; H79 11.21 10.40 18.33; H80 11.12 11.85 19.35; H81 9.34 12.78 17.94; H82 8.88 11.18 18.52; H83 9.29 10.32 16.36; H84 8.59 11.77 16.06"}, {"state": "en", "formula": "C₂H₈N₂", "other_starts_relaxed_by_dft_lie_higher_by_eV": [0.15], "bader_charges_e": {"N4": -1.04}}, {"state": "the surface without its Zn atom and 2 Cl", "formula": "Zn₂₃Cl₄₆", "other_starts_relaxed_by_dft_lie_higher_by_eV": [0.04, 0.05, 0.1, 0.15, 0.31], "bonded_neighbours_Å": {"Cl47": "Zn15 2.44, Zn20 2.44, Zn19 2.46", "Cl44": "Zn15 2.26, Zn16 2.30", "Zn15": "Cl40 2.25, Cl41 2.26, Cl44 2.26, Cl47 2.44", "Zn19": "Cl57 2.24, Cl51 2.25, Cl55 2.25, Cl47 2.46", "Zn16": "Cl39 2.25, Cl60 2.26, Cl44 2.30, Cl59 2.32", "Zn11": "Cl38 2.26, Cl45 2.29, Cl58 2.29, Cl35 2.30", "Cl60": "Zn16 2.26, Zn9 2.28", "Zn9": "Cl33 2.26, Cl60 2.28, Cl42 2.30, Cl56 2.31"}, "gap_eV": {"r²SCAN+rVV10": 3.77, "HSE06-D3(BJ)": 4.7}, "dipole_e_Å": 0.41, "positions_Å": "Zn9 18.07 11.44 13.93; Zn11 4.97 19.63 13.51; Zn15 12.40 14.30 13.36; Zn16 15.79 14.43 14.36; Zn19 8.75 14.84 13.84; Cl44 13.97 13.02 14.37; Cl47 10.38 13.01 13.81; Cl60 17.35 13.09 15.32"}, {"state": "ZnCl₂(en)", "formula": "ZnC₂H₈N₂Cl₂", "bonded_neighbours_Å": {"Zn1": "N7 2.14, N4 2.14, Cl3 2.17, Cl2 2.17"}, "bader_charges_e": {"Zn1": 1.16, "Cl2": -0.69, "Cl3": -0.69, "N4": -1.08, "N7": -1.08}, "homo_lumo_gap_eV": {"r²SCAN+rVV10": 5.56, "HSE06-D3(BJ)": 5.97}, "positions_Å": "Zn1 7.99 8.09 8.19; Cl2 6.81 8.56 6.44; Cl3 8.67 6.38 9.33; N4 9.70 9.36 8.05; C5 9.66 10.25 9.23; C6 8.22 10.71 9.46; N7 7.36 9.53 9.65; H8 10.56 8.82 8.03; H9 9.64 9.89 7.19; H10 10.31 11.13 9.12; H11 10.00 9.68 10.09; H12 7.86 11.23 8.57; H13 8.18 11.40 10.30; H14 7.48 9.13 10.57; H15 6.39 9.75 9.52"}, {"state": "ZnCl₂", "formula": "ZnCl₂", "bonded_neighbours_Å": {"Zn1": "Cl3 2.05, Cl2 2.05"}, "bader_charges_e": {"Zn1": 1.09, "Cl3": -0.55}}, {"state": "the surface without its Zn atom and 2 Cl, with its other metal atoms free to change sites", "formula": "Zn₂₃Cl₄₆", "other_starts_relaxed_by_dft_lie_higher_by_eV": [0.44, 0.49], "bonded_neighbours_Å": {"Zn15": "Cl60 2.26, Cl59 2.27, Cl39 2.27, Cl40 2.28", "Cl60": "Zn20 2.25, Zn15 2.26", "Cl59": "Zn15 2.27, Zn19 2.27", "Zn20": "Cl60 2.25, Cl47 2.27, Cl49 2.27, Cl46 2.28", "Zn11": "Cl43 2.25, Cl45 2.27, Cl52 2.28, Cl56 2.31", "Cl45": "Zn10 2.27, Zn11 2.27", "Zn14": "Cl48 2.27, Cl38 2.28, Cl61 2.30, Cl58 2.31", "Zn10": "Cl51 2.25, Cl32 2.26, Cl45 2.27, Cl33 2.27"}, "gap_eV": {"r²SCAN+rVV10": 3.81, "HSE06-D3(BJ)": 4.74}, "dipole_e_Å": 0.57}]}, "run_times": ["r²SCAN+rVV10 relaxation in our DFT code, with the learned potential PET-MAD choosing the steps, 15 runs (69 to 84 atoms): 26 to 47 s each on 16 vCPUs (AMD EPYC, Intel Xeon).", "r²SCAN+rVV10 single point in our DFT code, with a search for lower electronic states, 15 runs (69 to 84 atoms): 45 to 126 s each on 16 vCPUs (AMD EPYC, AMD EPYC 9755, Intel Xeon 6975P-C).", "search for low forms with the learned potential PET-MAD and D3(BJ), 5 runs (69 to 84 atoms): 758 to 3,080 s each on 16 vCPUs (AMD EPYC, Intel Xeon).", "search for low forms with the learned potential PET-MAD and D3(BJ) (72 atoms): 1,075 s on 32 vCPUs (AMD EPYC).", "rev-vdW-DF2 single point in our DFT code, with a search for lower electronic states, 4 runs (69 to 84 atoms): 39 to 77 s each on 16 vCPUs (AMD EPYC, Intel Xeon).", "RPBE single point in our DFT code, with a search for lower electronic states, 4 runs (69 to 84 atoms): 20 to 52 s each on 16 vCPUs (AMD EPYC, Intel Xeon).", "HSE06-D3(BJ) single point in our DFT code, with a search for lower electronic states (72 atoms): 16 s on one H100.", "ωB97M-V single point in our DFT code, with a search for lower electronic states, 2 runs (69 to 72 atoms): 34 to 36 s each on one H200.", "HSE06-D3(BJ) single point in our DFT code, with a search for lower electronic states, 2 runs (69 to 84 atoms): 14 to 15 s each on one H200.", "ωB97M-V single point in our DFT code, with a search for lower electronic states (84 atoms): 43 s on one H100.", "search for a molecule's low forms with the learned potential OrbMol-v2, 3 runs (3 to 15 atoms): 17 to 31 s each on 8 vCPUs (AMD EPYC).", "r²SCAN+rVV10 relaxation of a molecule in our DFT code, with the learned potential OrbMol-v2 choosing the steps, 4 runs (3 to 15 atoms): 16 to 25 s each on 16 vCPUs (AMD EPYC).", "r²SCAN+rVV10 single point of a molecule in our DFT code, with a search for lower electronic states, 4 runs (3 to 15 atoms): 40 to 58 s each on 8 vCPUs (AMD EPYC).", "rev-vdW-DF2 single point of a molecule in our DFT code, with a search for lower electronic states, 3 runs (3 to 15 atoms): 23 to 42 s each on 8 vCPUs (AMD EPYC).", "RPBE single point of a molecule in our DFT code, with a search for lower electronic states, 3 runs (3 to 15 atoms): 10 to 24 s each on 8 vCPUs (AMD EPYC).", "HSE06-D3(BJ) single point of a molecule in our DFT code, with a search for lower electronic states, 2 runs (3 to 12 atoms): 24 to 32 s each on 8 vCPUs (AMD EPYC).", "ωB97M-V single point of a molecule in our DFT code, with a search for lower electronic states, 2 runs (3 to 12 atoms): 72 to 86 s each on 8 vCPUs (AMD EPYC).", "HSE06-D3(BJ) single point in our DFT code, with a search for lower electronic states (69 atoms): 200 s on 16 vCPUs (AMD EPYC).", "ωB97M-V single point in our DFT code, with a search for lower electronic states (69 atoms): 724 s on 16 vCPUs (AMD EPYC).", "HSE06-D3(BJ) single point of a molecule in our DFT code, with a search for lower electronic states (15 atoms): 15 s on one H200.", "ωB97M-V single point of a molecule in our DFT code, with a search for lower electronic states (15 atoms): 21 s on one H200.", "r²SCAN+rVV10 single point of the bulk crystal in our DFT code, with a search for lower electronic states (12 atoms): 8 s on 16 vCPUs (AMD EPYC).", "rev-vdW-DF2 single point of the bulk crystal in our DFT code, with a search for lower electronic states (12 atoms): 7 s on 16 vCPUs (AMD EPYC).", "RPBE single point of the bulk crystal in our DFT code, with a search for lower electronic states (12 atoms): 6 s on 16 vCPUs (AMD EPYC).", "HSE06-D3(BJ) single point of the bulk crystal in our DFT code, with a search for lower electronic states (12 atoms): 15 s on one H200.", "ωB97M-V single point of the bulk crystal in our DFT code, with a search for lower electronic states (12 atoms): 20 s on one H200."]}